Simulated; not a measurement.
{"formula": "Na2(IO3)(OH)", "space_group": "Pmn2_1", "property": "Bader charges", "method": {"name": "r²SCAN, with Bader's analysis of the density", "program": "our DFT code", "known_error": "In our tests on over 100 crystals, our DFT code's and VASP's mean charges of an element differed by 0.01 e in the median, and by about 0.3 e at most, in perchlorates, where our DFT code's match a calculation with all the electrons."}, "notes": ["Sites are numbered by element in the order of the structure's list, and are given only where an element's atoms differ by 0.05 e or more.", "A Bader charge is not an oxidation state: in a salt it's usually smaller, and in an alloy it also counts how the atoms share the space.", "Our own script averages the atoms' charges, and gives any maximum of the density on a bond between two like atoms of a non-metal or metalloid to those atoms.", "The values leave out spin–orbit coupling.", "The remaining notes are on the crystal's structure and ground state.", "The gap in r²SCAN is typically 20 to 30% too narrow, by our tests.", "With spin–orbit coupling a gap in r²SCAN is usually too narrow, so it needn't be nearer the real one than the gap without."], "values": {"mean_charges_e": {"Na": 0.88, "H": 0.53, "I": 2.63, "O": -1.23}, "charges_of_unlike_sites_e": {"O1": -1.23, "O2": -1.32, "O3": -1.19}, "mean_basin_volumes_Å3": {"Na": 8.1, "H": 3.2, "I": 16.8, "O": 17.6}}, "structure": {"cell": {"a": 6.795, "b": 5.529, "c": 5.671}, "sites": [["Na", "4b", 0.2288, 0.0165, 0], ["H", "2a", 0, 0.7166, 0.1778], ["I", "2a", 0, 0.5088, 0.606], ["O", "2a", 0, 0.2081, 0.7441], ["O", "2a", 0, 0.8575, 0.2783], ["O", "4b", 0.2017, 0.656, 0.7602]], "relaxed_in": "r²SCAN", "starting_structure": "a calculated one from the Alexandria database"}, "ground_state": {"method": "r²SCAN", "program": "our DFT code", "energy_above_hull_meV_per_atom": 40, "magnetic_order": "none"}, "run_times": {"this_property": ["Our DFT code, r²SCAN single point with Bader charges (16 atoms, 200 k-points): 42 s on 4 vCPUs (Intel Xeon)."]}}